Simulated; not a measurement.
{"step": "Rh(CH2CHCHCH2)(Cp)* → Rh(CH2CHCHCH)(Cp)* + H*", "covered_by": "NH*, 9 in the cell, or 5.7 a nm²", "abbreviations": {"Cp": "cyclopentadienyl, C5H5"}, "face": "Rh(111)", "about": "Part of a network of reactions for the thermal atomic layer deposition of Rh on itself. The slab was cut from the crystal at rev-vdW-DF2's lattice (a = 3.811 Å), and is 6.6 Å thick, with its lowest 50% of atoms held. In rev-vdW-DF2's tests of this slab with Cl, CO and an adatom, a finer k-mesh than the energies' moved an energy of adsorption by up to 0.01 eV (0.6%), a wider cell (where the site was the same) by 0.04 eV (2.1%), and more held layers by 0.06 eV (3.0%), where the percentages are of those energies' mean size. The clean slab has no moment in rev-vdW-DF2, but r²SCAN+rVV10 has a magnetic state that is 3 meV an atom lower, which isn't used.", "method": "Plane-wave PAW DFT in our DFT code. rev-vdW-DF2 made the structures and vibrations, from starts that learned potentials proposed, and r²SCAN+rVV10, optB88-vdW and RPBE are single points on those structures. optB88-vdW is close kin to rev-vdW-DF2, so their agreement shows little. RPBE has no dispersion, so it binds large fragments too weakly, to the slab and to each other. A star marks what is adsorbed. Energies are electronic, with no zero-point energy unless they say so. PET-MAD ran with D3 dispersion. The slab is Rh100, with its lowest 50 atoms held, in a cell of 1.57 nm² by 25 Å, with a dipole correction. Its k-mesh is 2×2 shifted for structures and 3×3 for energies, which are extrapolated from a Gaussian smearing of 0.2 eV. Each energy had a search for lower electronic states. rev-vdW-DF2's also tested for a magnet, and the other methods have spin only where it found one. In a bond or a structure the slab's atoms are marked (s) and the layer's (l), and z is from the slab's highest atom under the layer alone. Atoms count as bonded within 1.22 times the sum of their covalent radii plus 0.1 Å, and hollows of different stacking aren't told apart. Wavenumbers are with the slab held still, so by the reduced mass the stretch of a bond to one of its atoms is too low, by up to about half where that atom is much the lighter. The layer is held still too, so the stretch of a heavy atom's bond to one of its light atoms can be several times too low. The layer's copies are spectators, and whatever the equation names is added to them. Every structure has that same count, which stay whole on the slab but are arranged anew, and its energy is taken against the layer alone, as its own search arranged it, which needn't be the lowest way. What is added can squeeze the spectators into the rest of a small cell, which can cost more than on a wide face at this coverage. Only a metal atom that is added, bare or in a complex, may bond to spectators, and not if one of its ligands is their like. Any other bond to one counts as another species, and so as another step. Whether such a layer would form, or last at a process's temperature, isn't tested here. Each reactant and product is at its lowest found, in a cell of its own with the whole layer. But Rh(CH2CHCHCH2)(Cp)* was sought by landing the free molecule, so a lower form may lie behind a barrier. A path may pass through such a form, and the values still count from the given one.", "the_layer_alone_in_rev-vdW-DF2": {"copies_by_their_bonds": {"N to 3 Rh": 9}}, "search": "The learned potential PET-MAD began 18 scans and 40 guesses with the bonds half made, tried tops in 112 further arrangements of the spectators, and refined the lowest. DFT tried 3 of its lowest paths, and a lower one may exist. Moves between sites, of the spectators too, are taken to be faster than the step.", "known_errors": ["Against 15 barriers of small molecules on Ru, Rh, Ir and NiAl, derived from measurements (three are those of functionals that match molecular beams, one of them RPBE), the mean absolute error was 0.41 eV (46% of the mean size) in rev-vdW-DF2, 0.50 (55%) in r²SCAN+rVV10, 0.35 (39%) in optB88-vdW and 0.16 (18%) in RPBE. On average rev-vdW-DF2 put the 7 from the gas 0.56 eV (77%) too low, the 5 splittings on the surface 0.29 eV (31%) too low and the 3 recombinations 0.28 eV (22%) too high. In rev-vdW-DF2, 29 differences between them of over 0.2 eV (0.87 on average) were 58% off, and 86% had the right sign. So rev-vdW-DF2 missed our pass mark (0.2 eV and 25%, with differences under 50% off and 85% right in sign). RPBE met it. Trends between faces are barely tested. No measured case had a halogen, a precursor or a large ligand, or was on Mo or a silicide.", "In all 26 whole reactions that were checked against tabulated enthalpies (of metal halides, carbonyls and RuO₄), all four methods put the way from the gaseous precursor to the film too far uphill, by a mean 1.6 to 1.9 eV a molecule (47% to 57% of the mean size). Their spread doesn't show this error, and how it's shared among the steps is unknown.", "That check is of clean faces. Among spectators only two values were checked, water's binding among O on Ru and CO's barrier to burning among O on Rh (with 0.44 of a layer, against the measured 0.5), and the mean absolute error was 0.18 eV (20% of the mean size) in rev-vdW-DF2, 0.33 (37%) in r²SCAN+rVV10, 0.18 (21%) in optB88-vdW and 0.27 (30%) in RPBE. These are too few for a pass.", "A lower arrangement may exist. A fragment that is no step's reactant has seldom had such a start.", "Of 161 random states and tops on covered faces, a search twice as long from another seed found one lower by over 0.1 eV for 29 (18%), by 1.12 eV at most, and only a higher one for 25. It found one for 1 of the 2 that had none.", "In 14 random cases with no spin in the narrower cells, VASP's r²SCAN+rVV10 gave the saddles' heights over their two ends within 0.008 eV of this program's on average (1.0% of their mean size), and 0.04 eV at worst."], "outcome": "The top is a saddle that was converged on DFT's forces, with a negative curvature along its mode. DFT relaxations from its two sides gave the structures before and after it. Those could stop at 0.05 eV/Å, so either may be a shelf and no true minimum.", "top_above_the_reactants_eV": {"covered": {"rev-vdW-DF2": 0.84, "r²SCAN+rVV10": 0.84, "optB88-vdW": 0.96, "RPBE": 1.05, "range": "0.21 eV, 23% of their mean size (0.12 eV without RPBE)"}, "clean": {"rev-vdW-DF2": 0.63, "r²SCAN+rVV10": 0.57, "optB88-vdW": 0.76, "RPBE": 0.95}}, "top_above_the_free_molecule_eV": {"covered": {"rev-vdW-DF2": -0.19, "r²SCAN+rVV10": -0.63, "optB88-vdW": -0.1, "RPBE": 2.62, "range": "3.25 eV, 367% of their mean size (0.53 eV without RPBE)", "signs": "differ, but only by RPBE's"}, "clean": {"rev-vdW-DF2": -2.21, "r²SCAN+rVV10": -2.72, "optB88-vdW": -2.04, "RPBE": 0.38}}, "rise_of_the_top_from_the_clean_face_eV": {"rev-vdW-DF2": 2.02, "r²SCAN+rVV10": 2.09, "optB88-vdW": 1.95, "RPBE": 2.24, "range": "0.29 eV, 14% of their mean size (0.14 eV without RPBE)", "signs": "agree"}, "entrance": "PET-MAD pressed the molecule through the layer onto the slab and lifted it off in several ways, and DFT relaxed only the highest point of the lowest one or two, with the height of its centre held and springs that keep its bonds from stretching far, which can raise it. A point whose layer then moved by over 0.8 Å is passed over, so the easiest way in may be lower. It lay 4.6 Å from the slab, and at -0.17 eV against the free molecule in rev-vdW-DF2. So no clear barrier over the gas was seen, but the potential may hide one further in.", "rates": {"about": "By transition-state theory, at kT/h over the highest in free energy of the top and the two sides, with no tunnelling, diffusion or count of equivalent paths. Where two fragments meet, a constant is per site, and is to be multiplied by both coverages. The adsorbate's atoms vibrate harmonically on a rigid slab, with imaginary modes and those under 50 cm⁻¹ raised to that, which understates the entropy of what is loosely bound. They leave out the layer's own vibrations and the entropy of its arrangements. The products apart have no energy here, so no rise to them is counted.", "°C": [200, 300, 400], "forward": {"rev-vdW-DF2_zero_point_change_to_the_top_eV": -0.16, "rev-vdW-DF2_prefactor_over_the_top_at_300_°C_per_s": "4.3e+12", "log10_rate_constant_per_s": {"rev-vdW-DF2": [5.3, 6.7, 7.6], "r²SCAN+rVV10": [5.3, 6.7, 7.6], "optB88-vdW": [4.1, 5.7, 6.7], "RPBE": [3.1, 4.8, 6.0], "range": [2.2, 1.9, 1.6], "range_without_RPBE": [1.2, 1.0, 0.9]}}, "from_the_gas": {"about": "Of an ideal gas that is trapped at every collision, and then either leaves or takes this step, on 15 sites a nm². It assumes a free way to where the path begins, which may be a ready hole in the layer, so the real chance may be orders of magnitude lower.", "collisions_per_site_and_s_at_10_Pa": [5400.0, 4900.0, 4500.0], "log10_chance_per_collision_if_the_way_in_is_free": {"rev-vdW-DF2": [-2.1, -2.7, -3.1], "r²SCAN+rVV10": [0.0, 0.0, -0.2], "optB88-vdW": [-3.1, -3.5, -3.7], "RPBE": [-32.0, -27.4, -24.0], "range": [32.0, 27.4, 23.8], "range_without_RPBE": [3.1, 3.5, 3.5]}}}, "in_rev-vdW-DF2": {"apart": {"Rh(CH2CHCHCH2)(Cp)*": "Rh to 4 Rh; C to 1 Rh (×4)"}, "along_the_path": {"before": {"eV_against_the_top_on_the_structures_mesh": -0.55, "parting_C2–H3_Å": 1.1, "bonded": "Rh to 3 Rh; C to 1 Rh (×5)"}, "top": {"eV_against_the_top_on_the_structures_mesh": 0.0, "parting_C2–H3_Å": 1.5, "bonded": "Rh to 3 Rh; C to 1 Rh (×5); H to 1 Rh"}, "after": {"eV_against_the_top_on_the_structures_mesh": -0.32, "parting_C2–H3_Å": 2.37, "bonded": "Rh to 3 Rh; C to 1 Rh (×5); H to 3 Rh"}}, "at_the_top": {"bonds_to_the_slab_Å": {"Rh1–Rh(s)": [2.62, 2.65, 2.9], "C2–Rh(s)": [2.06], "H3–Rh(s)": [1.72], "C12–Rh(s)": [2.22], "C16–Rh(s)": [2.17], "C18–Rh(s)": [2.08], "C20–Rh(s)": [2.2]}, "own_bonds_Å": {"Rh1–C2": 2.26, "Rh1–C5": 2.17, "C2–C5": 1.43, "Rh1–C7": 2.19, "C5–C7": 1.44, "Rh1–C9": 2.25, "C7–C9": 1.41, "Rh1–C14": 2.1, "C12–C14": 1.5, "C14–C16": 1.5, "C16–C18": 1.49, "C12–C20": 1.42, "C18–C20": 1.48}, "bader_charge_e": -0.36, "bader_charges_e": {"Rh1": 0.3, "C2": -0.21, "C5": -0.08, "C7": -0.07, "C9": -0.1, "C12": -0.08, "C14": -0.1, "C16": -0.09, "C18": -0.09, "C20": -0.09}, "work_function_eV": {"the_layer_alone": 3.68, "with_it": 3.38}, "wavenumbers_cm-1": "864i 64 80 93 139 144 155 186 213 238 260 302 343 372 379 396 434 521 534 581 590 657 707 743 754 769 792 813 854 877 880 891 902 906 921 969 975 982 1018 1034 1052 1138 1159 1171 1196 1218 1231 1311 1342 1350 1383 1448 1472 2881 2979 2990 3018 3034 3056 3061 3067 3081 3097", "to_the_nearest_spectators_Å": ["H21–N(l) 2.51", "H6–N(l) 2.60", "H4–N(l) 2.84"], "structure_Å": "Rh1 0.00 0.00 2.08; C2 1.88 1.24 1.96; H3 2.63 2.31 1.23; H4 2.64 0.65 2.49; C5 0.86 1.88 2.73; H6 0.39 2.80 2.40; C7 0.35 1.18 3.88; H8 -0.50 1.60 4.43; C9 0.84 -0.11 4.16; H10 0.34 -0.71 4.92; H11 1.90 -0.35 4.01; C12 -0.41 -3.07 2.27; H13 0.55 -3.39 2.68; C14 -1.03 -1.75 2.63; H15 -1.08 -1.65 3.73; C16 -2.40 -1.83 2.04; H17 -3.16 -1.16 2.45; C18 -2.74 -3.27 1.87; H19 -3.65 -3.67 2.35; C20 -1.46 -3.99 2.00; H21 -1.39 -5.06 2.24; Rh(s) 0.89 -1.15 -0.13; Rh(s) -0.43 1.17 -0.22; Rh(s) -1.80 -1.09 0.08; Rh(s) 2.21 1.27 -0.08; Rh(s) -0.48 -3.50 0.09; Rh(s) -3.11 -3.44 -0.16; N(l) -3.05 -6.58 1.13; N(l) 0.85 5.03 1.14; N(l) 4.93 -0.39 1.17"}}, "notes": ["The two faces' tops are bound in unlike ways, so their difference includes a change of path.", "In RPBE the reactant lies above the free molecule at this structure, so barriers and rates from that state mean little there."], "doubts": ["Some of these results are doubtful; see the notes after them."], "notes_on_the_results": {"doubts": ["Rh(CH2CHCHCH2)(Cp)* has a ring that lies on the surface, and holds its Rh by only one carbon, so it's well on the way to splitting.", "In rev-vdW-DF2 2 of 6 starts of Rh(CH2CHCHCH2)(Cp)* didn't stay as they were. The lowest of those became Rh(CH2CHCHCH2)* + (Cp)*, 0.42 eV below the given state, which may be short-lived.", "Rh(CH2CHCHCH2)(Cp)* on the clean face has a ring that lies on the slab, and holds its Rh by only one carbon, so it's well on the way to splitting.", "In rev-vdW-DF2 2 of 5 starts of Rh(CH2CHCHCH2)(Cp)* on the clean face didn't stay as they were. The lowest of those became Rh(CH2CHCHCH2)* + (Cp)*, 0.44 eV below the given state, which may be short-lived."]}, "run_times": ["a search for a fragment's layers with the learned potential PET-MAD (162 atoms): 2,649 s on 16 vCPUs (AMD EPYC).", "anneals by molecular dynamics, and relaxations with a learned potential, and not DFT (118 atoms): 111 s on one shared H100.", "relaxations with a learned potential, and not DFT (118 atoms): 1 s on one shared H100.", "rev-vdW-DF2 relaxation of a slab in our DFT code, 4 runs (118 atoms): 83 to 121 s each on 16 vCPUs (AMD EPYC).", "rev-vdW-DF2 single point on a slab in our DFT code, with a search for lower electronic states, 4 runs (118 to 139 atoms): 56 to 1,294 s each on 16 vCPUs (AMD EPYC, Intel Xeon).", "a search for a fragment's poses with the learned potential PET-MAD (121 atoms): 1,165 s on 16 vCPUs (AMD EPYC).", "a search for a step's saddles with the learned potential PET-MAD, 2 runs (121 to 139 atoms): 2,154 to 2,890 s each on 16 vCPUs (AMD EPYC, Intel Xeon).", "a search for a fragment's poses among spectators with the learned potential PET-MAD (139 atoms): 1,633 s on 16 vCPUs (Intel Xeon).", "rev-vdW-DF2 search for a saddle and its ends in our DFT code, with the learned potential PET-MAD choosing the steps (139 atoms): 1,798 s on 16 vCPUs (AMD EPYC).", "r²SCAN+rVV10 single point on a slab in our DFT code, with a search for lower electronic states, 2 runs (118 to 139 atoms): 341 to 452 s each on 16 vCPUs (AMD EPYC).", "optB88-vdW single point on a slab in our DFT code, with a search for lower electronic states, 2 runs (118 to 139 atoms): 131 to 134 s each on 16 vCPUs (AMD EPYC).", "RPBE single point on a slab in our DFT code, with a search for lower electronic states, 2 runs (118 to 139 atoms): 97 to 106 s each on 16 vCPUs (AMD EPYC).", "rev-vdW-DF2 force constants of an adsorbate by finite differences in our DFT code, 4 runs (139 atoms): 991 to 2,081 s each on 16 vCPUs (AMD EPYC, Intel Xeon)."]}